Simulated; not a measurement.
{"title": "First ligand exchange, on Si(100)-(2×1), with one NH₂ and one H on each dimer, and every NH₂ on the same side of the row: Sn(NMe₂)₄ binds at N–H and loses NMe₂ as HNMe₂", "sort": "first ligand exchange", "process": "Steps of this sort occur in a precursor's half-cycle of atomic layer deposition. These molecules and this surface are one of many combinations that were calculated for comparison, and need not be a working process.", "equation": "N–H* + Sn(NMe₂)₄ → N–Sn(NMe₂)₃* + HNMe₂", "notation": "A star marks what is bound to the surface. NMe₂ is dimethylamido.", "surface": "Si(100)-(2×1), with one NH₂ and one H on each dimer, and every NH₂ on the same side of the row", "molecules": ["Sn(NMe₂)₄, tetrakis(dimethylamido)tin (TDMASn)", "HNMe₂, dimethylamine"], "series": [{"series": "on several surfaces: Sn(NMe₂)₄ binds at X–H and loses NMe₂ as HNMe₂", "what_changes": "the surface", "here": "Si(100)-(2×1), with one NH₂ and one H on each dimer, and every NH₂ on the same side of the row"}, {"series": "on Si(100)-(2×1), with one NH₂ and one H on each dimer, and every NH₂ on the same side of the row: M(NMe₂)₄ binds at N–H and loses NMe₂ as HNMe₂", "what_changes": "the central atom M", "here": "Sn"}], "method": {"slab": "The slab was cut from the bulk crystal, with 7 atomic layers and an H-capped back. The lowest 2 layers and their H are held. The top's arrangement is the lowest in DFT of several that annealing with the learned potential PET-MAD-S proposed. The cell has r²SCAN+rVV10's own lattice constants. For this record DFT relaxed all but the 32 held atoms of the slab's 88 (Si₅₆N₄H₂₈), in a periodic cell of 10.87 by 10.87 Å at 90° (1.18 nm²) that is 30 Å high. Any DFT that went into making the slab beforehand, as for its lattice constants, was done in our DFT code, another plane-wave PAW code.", "dft": "Plane-wave PAW DFT in VASP 6.6.1, with a cutoff of 500 eV, a 2×2 mesh of k-points shifted from Γ by 0.5 and 0.5 of a step, Gaussian smearing of 0.01 eV and a dipole correction. Each gas is one molecule in a box, at the same cutoff. The PAW datasets are VASP's C_GW_new, H_GW, N_GW_new, Si and Sn_d, whose projectors are applied in real space on slabs. Structures were converged on r²SCAN+rVV10's own forces, to 0.03 eV/Å unless a doubt says otherwise, by our optimiser, in which a learned potential only chooses the next point. Each energy is then a single point from a fresh start, with its total moment held at a whole number. Where a closed shell on a slab had orbitals that polarise easily, or a narrow gap, a start with opposed moments was tried too, and a triplet if that won, if the gap was narrow or, in r²SCAN+rVV10, if one atom had filled and empty levels close together. A molecule with a small gap was tried at other total moments. Other methods began from r²SCAN+rVV10's moments, and on a slab kept an open shell's total. The lowest state is given, and that search can miss a lower one. The values in HSE06-D3(BJ), rev-vdW-DF2 and RPBE are such single points on r²SCAN+rVV10's structures, and not those methods' own minima or saddles. RPBE has no dispersion term, so can put a state that dispersion binds, as it does a large adsorbed molecule, far too high. Short launches in RPBE start each run, seed its spins, and print the charges of r²SCAN+rVV10's orbitals, which they then hold still. Their energies and forces, of which VASP can warn, aren't used.", "search": "Paths were searched with the potential PET-MAD (PET-MAD-S 1.6, learned from r²SCAN without spin), with D3(BJ) added. From 4 choices of reacting atoms it relaxed 224 poses with the bonds half made, tried to climb from 32 of them to saddles, and drove the bonds from 20 other starts, and found 51 paths, repeats included. The choices were of these sorts: at an NH₂ bonded to one Si, with that group's own hydrogen; at an NH₂ bonded to one Si, with that group's own hydrogen, from a start that also touches an NH₂ bonded to one Si. A second learned potential made 192 further searches for saddles and relaxed 200 poses of the adsorbed gas. The path that is given began as the second potential's proposal. 9 of the lowest paths were then tried in DFT. The record gives one that runs downhill from the gas if there is one, and otherwise the lowest, preferring those without side reactions. Each saddle has a negative curvature in DFT, and was followed down on both sides. A lower path, or another reaction altogether, may exist. Any barrier between the gas and the path's start wasn't searched for in DFT.", "clusters": "A value “on a cluster” is the slab's in HSE06-D3(BJ), plus the named method's less HSE06-D3(BJ)'s on C8H29N5SiSn, which is cut from each structure around the reacting atoms, with H on its 3 cut bonds. A gas is its own cluster. Those runs are PySCF's, all-electron and scalar-relativistic (X2C), with density fitting and no counterpoise correction. The functionals are in x2c-TZVPPall with added diffuse functions, and the VV10 and rVV10 terms are evaluated on densities that were converged without them. Whatever the cluster leaves out, such as most of a molecule's binding by dispersion, stays the hybrid's. As a test of the cut, the change from r²SCAN+rVV10 to HSE06-D3(BJ) in the barrier differs by 0.02 eV between cluster and slab, or 3% of that value. In six other cases, ωB97M-V's values on a cluster lay a mean 0.07 eV (6%) from its values on the whole slab in our DFT code, mostly binding more, and 0.19 eV (25%) for one adsorption.", "zero_point_terms": "They are harmonic, from the vibrations of 17 atoms at and around the reacting bonds, with all the others held. Each is for r²SCAN+rVV10's own states, and needn't suit a method whose value is between others. None is given for a value whose free molecule isn't wholly among those atoms. DFT's are from central differences of 0.03 Å, which soften the turning of an X–H, so that a free H₂'s or HF's reads up to about 200i cm⁻¹. "}, "known_errors": ["This sort of step missed our check against measurements. Against 4 measured apparent activation energies, of silanes with silica's OH and of water with Al–CH₃, with zero-point terms added, r²SCAN+rVV10 was off by 0.27 eV on average (31% of their mean size), and too low in 2. On the same structures the error was 0.26 eV (30%) in HSE06-D3(BJ), 0.28 eV (33%) in rev-vdW-DF2, 0.48 eV (56%) in RPBE. Of 5 differences over 0.3 eV between those cases, r²SCAN+rVV10 had the right sign in 3, and was off by 0.45 eV (55%) on average. One reference was measured in supercritical CO₂, and one is our slope through two measured rates. No barrier of a metal precursor, or on a nitride, was checked. As a rough test of energies, one molecule's ligand exchanges in r²SCAN+rVV10 released this share of a whole cycle's measured heat, which includes the film's condensation: 72% for Al₂O₃. These checks, and any counts of repeated searches, are from calculations in our DFT code, another code. On our DFT code's structures for 81 cases, VASP's barriers and energies differed from that code's by a mean 0.016 eV in r²SCAN+rVV10 (1.4% of their mean size), by 0.009 eV or less in HSE06-D3(BJ) and RPBE (under 1%), and by 0.031 eV in rev-vdW-DF2 (3%). In the 38 quickest of 64 cases that were repeated whole, r²SCAN+rVV10's values differed by a median 0.013 eV (1%). But three of those searches ended with another path or site, and had values up to fourfold, or 1.5 eV, apart.", "In 97 random steps of this kind, searched with one potential, a second search with twice the tries found a path more than 0.1 eV lower, or one with no barrier, in 16, where barriers averaged 0.9 eV. Three slower ones hadn't ended, and neither search can find a mechanism that wasn't among its routes.", "In our DFT code, a finer k-mesh moved barriers and reaction energies by under 0.01 eV on average (under 1%), and by 0.17 eV at most.", "Energies are electronic ones, extrapolated to no smearing, with no zero-point, thermal or entropy terms and no spin–orbit coupling. They hold for this slab and coverage, and the slab's size wasn't varied for this case."], "reacting_bonds": {"site_and_mechanism": "at an NH₂ bonded to one Si, with that group's own hydrogen", "bonds_to_form": ["H87–N100", "Sn89–N86"], "bonds_to_break": ["N86–H87"], "bonds_free_to_break_or_stay": ["Sn89–N100"]}, "outcome": "One saddle was found on the path.", "values": [{"quantity": "barrier", "definition": "The energy of the saddle less that of the path's start.", "eV": {"r²SCAN+rVV10": 0.48, "HSE06-D3(BJ)": 0.53, "rev-vdW-DF2": 0.46, "RPBE": 0.64, "ωB97M-V on a cluster": 0.68}, "agreement": "The slab's 3 methods with dispersion span 0.07 eV, or 15% of r²SCAN+rVV10's value.", "zero_point_term_to_add_eV": {"r²SCAN+rVV10": -0.09}}, {"quantity": "saddle's energy from the gas", "definition": "The energy of the saddle less that of the reactants apart. It's negative where the saddle lies below the gas's level.", "eV": {"r²SCAN+rVV10": -0.4, "HSE06-D3(BJ)": -0.35, "rev-vdW-DF2": -0.37, "RPBE": 1.36, "ωB97M-V on a cluster": -0.24}, "agreement": "The slab's 3 methods with dispersion agree on the sign, and span 0.05 eV, or 13% of r²SCAN+rVV10's value. RPBE, without dispersion, has the opposite sign to r²SCAN+rVV10."}, {"quantity": "reverse barrier", "definition": "The energy of the saddle less that of the path's end.", "eV": {"r²SCAN+rVV10": 0.48, "HSE06-D3(BJ)": 0.47, "rev-vdW-DF2": 0.4, "RPBE": 0.28, "ωB97M-V on a cluster": 0.61}, "agreement": "The slab's 3 methods with dispersion span 0.08 eV, or 17% of r²SCAN+rVV10's value.", "zero_point_term_to_add_eV": {"r²SCAN+rVV10": -0.16}}, {"quantity": "largest rise", "definition": "Each method's own largest rise from one state to a later one, between the reactants and the products, among the states that it calculated. In r²SCAN+rVV10 it's from the path's start to the saddle.", "eV": {"r²SCAN+rVV10": 0.48, "HSE06-D3(BJ)": 0.53, "rev-vdW-DF2": 0.46, "RPBE": 1.36, "ωB97M-V on a cluster": 0.68}, "agreement": "The slab's 3 methods with dispersion span 0.07 eV, or 15% of r²SCAN+rVV10's value.", "zero_point_term_to_add_eV": {"r²SCAN+rVV10": -0.09}}, {"quantity": "adsorption energy", "definition": "The energy of the path's start less that of the reactants apart. It's negative where the gas binds, before it reacts. Only places near the reacting sites were searched.", "eV": {"r²SCAN+rVV10": -0.88, "HSE06-D3(BJ)": -0.88, "rev-vdW-DF2": -0.82, "RPBE": 0.73, "ωB97M-V on a cluster": -0.92}, "agreement": "The slab's 3 methods with dispersion agree on the sign, and span 0.06 eV, or 7% of r²SCAN+rVV10's value. RPBE, without dispersion, has the opposite sign to r²SCAN+rVV10."}, {"quantity": "reaction energy", "definition": "The energy of the products apart less that of the reactants apart. It's negative where the step releases energy. The surface after was relaxed from this path's end, and may not be in its lowest form.", "eV": {"r²SCAN+rVV10": -0.56, "HSE06-D3(BJ)": -0.7, "rev-vdW-DF2": -0.54, "RPBE": 0.16, "ωB97M-V on a cluster": -0.67}, "agreement": "The slab's 3 methods with dispersion agree on the sign, and span 0.16 eV, or 29% of r²SCAN+rVV10's value. RPBE, without dispersion, has the opposite sign to r²SCAN+rVV10."}, {"quantity": "reaction energy to the lowest product found", "definition": "The same equation's energy, to the lowest product of a separate search over sites and conformers, which a learned potential proposed and DFT relaxed. No path to that product was calculated. This case's series take this value. Its route or site, before it relaxed: at an NH₂ bonded to one Si, with that group's own hydrogen, from a start that also touches an NH₂ bonded to one Si. In it N83 is bonded to H85, Si55 and Sn89; N86 is bonded to H88, H87 and Si56; Sn89 is bonded to N91, N83, N118 and N109.", "eV": {"r²SCAN+rVV10": -0.72, "HSE06-D3(BJ)": -0.86, "rev-vdW-DF2": -0.7, "RPBE": 0.08}, "agreement": "The slab's 3 methods with dispersion agree on the sign, and span 0.16 eV, or 22% of r²SCAN+rVV10's value. RPBE, without dispersion, has the opposite sign to r²SCAN+rVV10."}, {"quantity": "reaction energy before anything leaves", "definition": "The energy of the path's end less that of the reactants apart.", "eV": {"r²SCAN+rVV10": -0.88, "HSE06-D3(BJ)": -0.82, "rev-vdW-DF2": -0.77, "RPBE": 1.08, "ωB97M-V on a cluster": -0.85}, "agreement": "The slab's 3 methods with dispersion agree on the sign, and span 0.11 eV, or 12% of r²SCAN+rVV10's value. RPBE, without dispersion, has the opposite sign to r²SCAN+rVV10."}, {"quantity": "desorption energy of what leaves", "definition": "The energy of the products apart less that of the path's end. It includes the surface's relaxation afterwards, and no barrier to it was searched for.", "eV": {"r²SCAN+rVV10": 0.32, "HSE06-D3(BJ)": 0.12, "rev-vdW-DF2": 0.23, "RPBE": -0.92, "ωB97M-V on a cluster": 0.18}, "agreement": "The slab's 3 methods with dispersion agree on the sign, and span 0.20 eV, or 62% of r²SCAN+rVV10's value. RPBE, without dispersion, has the opposite sign to r²SCAN+rVV10.", "zero_point_term_to_add_eV": {"r²SCAN+rVV10": -0.09}}], "rate_constants": {"about": "log₁₀ of rates in s⁻¹ over one saddle at one site, by harmonic transition-state theory. Each takes its method's energies, and r²SCAN+rVV10's quantum vibrations of the atoms that the zero-point terms cover, with those under 50 cm⁻¹ raised to that. The spread is that of the methods with dispersion. It isn't the whole error, since tunnelling, other paths, anharmonic motion and the other atoms' entropy are left out. None is given where a barrier is too low for the theory, or from a molecule that the method binds by under 3kT. They haven't been checked against measurements, and aren't rates of growth or etching.", "tables": [{"of": "From the path's start over the saddle. The molecule can desorb instead, so this doesn't rank gases by how readily they react.", "rates": [{"celsius": 100, "log10_per_second": {"r²SCAN+rVV10": 7.0, "HSE06-D3(BJ)": 6.5, "rev-vdW-DF2": 7.4, "RPBE": null, "ωB97M-V on a cluster": 4.5}, "spread_in_decades": 2.9}, {"celsius": 200, "log10_per_second": {"r²SCAN+rVV10": 8.2, "HSE06-D3(BJ)": 7.7, "rev-vdW-DF2": 8.5, "RPBE": null, "ωB97M-V on a cluster": 6.1}, "spread_in_decades": 2.4}, {"celsius": 300, "log10_per_second": {"r²SCAN+rVV10": 8.9, "HSE06-D3(BJ)": 8.6, "rev-vdW-DF2": 9.2, "RPBE": null, "ωB97M-V on a cluster": 7.2}, "spread_in_decades": 2.0}, {"celsius": 400, "log10_per_second": {"r²SCAN+rVV10": 9.5, "HSE06-D3(BJ)": 9.1, "rev-vdW-DF2": 9.7, "RPBE": null, "ωB97M-V on a cluster": 8.0}, "spread_in_decades": 1.7}]}, {"of": "Backwards from the path's end over the saddle. The molecule can desorb instead, so this doesn't rank gases by how readily they react.", "rates": [{"celsius": 100, "log10_per_second": {"r²SCAN+rVV10": 8.6, "HSE06-D3(BJ)": null, "rev-vdW-DF2": 9.6, "RPBE": null, "ωB97M-V on a cluster": null}}, {"celsius": 200, "log10_per_second": {"r²SCAN+rVV10": 9.6, "HSE06-D3(BJ)": null, "rev-vdW-DF2": 10.4, "RPBE": null, "ωB97M-V on a cluster": null}}, {"celsius": 300, "log10_per_second": {"r²SCAN+rVV10": 10.2, "HSE06-D3(BJ)": null, "rev-vdW-DF2": null, "RPBE": null, "ωB97M-V on a cluster": null}}, {"celsius": 400, "log10_per_second": {"r²SCAN+rVV10": 10.7, "HSE06-D3(BJ)": null, "rev-vdW-DF2": null, "RPBE": null, "ωB97M-V on a cluster": null}}]}]}, "notes": ["HSE06-D3(BJ)'s exact exchange is on VASP's coarser grid (PRECFOCK = Fast). "], "states": {"about": "All of these are r²SCAN+rVV10's, unless a key names another method. An atom's number is its place in the cell, and a bonded neighbour is any atom within about 1.3 times the sum of the covalent radii, which at a saddle can be a mere contact. Energies count from the surface before the step, with any arriving gas far away. An imaginary wavenumber is from DFT's curvature along a direction that the optimiser's model gave, so its size is roughly a lower limit. Stiff vibrations are the harmonic ones above 1300 cm⁻¹, of the atoms around the reacting bonds alone. A slab's gap and edges are those of the whole thin slab at its k-points, surface states and underside included, so they aren't the material's own. Those points omit Γ, so they can overstate even the slab's gap, and serve only to compare states. Where a molecule has no bound empty level, its LUMO is a state of its box. The dipole is the whole cell's, and is positive where its positive end is on top. Bader's charges are left out where their basins were doubtful, and on a slab with covalent bonds between like atoms, where their signs can mislead. Hirshfeld's are on another scale, and are usually several times smaller. ", "in_order": [{"state": "the surface before the step", "is": "a minimum", "lengths_Å": {"N86–H87": 1.01}, "stiff_vibrations_per_cm": [1567, 3480, 3567], "bonded_neighbours_Å": {"N86": "H88 1.01, H87 1.01, Si56 1.74", "H87": "N86 1.01"}, "hirshfeld_charges_e": {"N86": -0.3, "H87": 0.11}, "gap_eV": {"r²SCAN+rVV10": 1.52, "HSE06-D3(BJ)": 1.96}, "band_edges_from_the_vacuum_eV": {"r²SCAN+rVV10": {"highest_filled": -4.53, "lowest_empty": -3.01}, "HSE06-D3(BJ)": {"highest_filled": -4.82, "lowest_empty": -2.85}}, "dipole_e_Å": 0.43}, {"state": "the arriving gas", "is": "a molecule of SnC₈H₂₄N₄", "lengths_Å": {"Sn89–N100": 2.04}, "bonded_neighbours_Å": {"Sn89": "N91 2.04, N118 2.04, N100 2.04, N109 2.04", "N100": "C101 1.45, C99 1.45, Sn89 2.04"}, "hirshfeld_charges_e": {"Sn89": 0.66, "N100": -0.2}, "homo_lumo_gap_eV": {"r²SCAN+rVV10": 3.87, "HSE06-D3(BJ)": 4.81}}, {"state": "the path's start", "is": "a minimum", "energy_eV": -0.88, "lengths_Å": {"H87–N100": 2.37, "Sn89–N86": 2.72, "N86–H87": 1.02, "Sn89–N100": 2.04}, "bonded_neighbours_Å": {"N86": "H87 1.02, H88 1.02, Si56 1.77", "H87": "N86 1.02", "Sn89": "N100 2.04, N91 2.06, N109 2.07, N118 2.08", "N100": "C99 1.45, C101 1.45, Sn89 2.04"}, "hirshfeld_charges_e": {"N86": -0.27, "H87": 0.1, "Sn89": 0.66, "N100": -0.19}, "gap_eV": {"r²SCAN+rVV10": 1.54, "HSE06-D3(BJ)": 1.99}, "dipole_e_Å": 0.46}, {"state": "the saddle", "is": "a saddle", "energy_eV": -0.4, "lengths_Å": {"H87–N100": 1.31, "Sn89–N86": 2.4, "N86–H87": 1.31, "Sn89–N100": 2.15}, "angles_deg": {"N86–H87–N100": 145, "Sn89–N100–H87": 79, "H87–N86–Sn89": 70, "N100–Sn89–N86": 66}, "imaginary_wavenumber_per_cm": 1222, "bonded_neighbours_Å": {"N86": "H88 1.02, H87 1.31, Si56 1.76, Sn89 2.40", "H87": "N86 1.31, N100 1.31", "Sn89": "N109 2.06, N91 2.07, N118 2.08, N100 2.15, N86 2.40", "N100": "H87 1.31, C99 1.46, C101 1.46, Sn89 2.15"}, "hirshfeld_charges_e": {"N86": -0.31, "H87": 0.07, "Sn89": 0.66, "N100": -0.12}, "gap_eV": {"r²SCAN+rVV10": 1.55, "HSE06-D3(BJ)": 1.99}, "dipole_e_Å": 0.62}, {"state": "the path's end", "is": "a minimum", "energy_eV": -0.88, "lengths_Å": {"H87–N100": 1.02, "Sn89–N86": 2.15, "N86–H87": 2.2, "Sn89–N100": 2.28}, "bonded_neighbours_Å": {"N86": "H88 1.02, Si56 1.73, Sn89 2.15", "H87": "N100 1.02", "Sn89": "N109 2.07, N118 2.09, N91 2.10, N86 2.15, N100 2.28", "N100": "H87 1.02, C99 1.48, C101 1.48, Sn89 2.28"}, "hirshfeld_charges_e": {"N86": -0.36, "H87": 0.1, "Sn89": 0.66, "N100": -0.07}, "gap_eV": {"r²SCAN+rVV10": 1.55, "HSE06-D3(BJ)": 1.99}, "dipole_e_Å": 0.65}, {"state": "the surface after the step", "is": "a minimum", "lengths_Å": {"Sn89–N86": 2.02}, "stiff_vibrations_per_cm": [3483], "bonded_neighbours_Å": {"N86": "H88 1.02, Si56 1.74, Sn89 2.02", "Sn89": "N86 2.02, N91 2.03, N118 2.06, N109 2.06"}, "hirshfeld_charges_e": {"N86": -0.34, "Sn89": 0.67}, "gap_eV": {"r²SCAN+rVV10": 1.53, "HSE06-D3(BJ)": 1.98}, "band_edges_from_the_vacuum_eV": {"r²SCAN+rVV10": {"highest_filled": -4.04, "lowest_empty": -2.51}, "HSE06-D3(BJ)": {"highest_filled": -4.29, "lowest_empty": -2.32}}, "dipole_e_Å": 0.78}, {"state": "the leaving gas", "is": "a molecule of C₂H₇N", "lengths_Å": {"H87–N100": 1.01}, "bonded_neighbours_Å": {"H87": "N100 1.01", "N100": "H87 1.01, C101 1.45, C99 1.45"}, "hirshfeld_charges_e": {"H87": 0.1, "N100": -0.17}, "homo_lumo_gap_eV": {"r²SCAN+rVV10": 5.13, "HSE06-D3(BJ)": 5.61}}]}, "structures": {"about": "Positions in Å of the reacting groups and the atoms that hold them, with the vacuum along +z. The slab is periodic in its plane, so two bonded atoms may be printed a cell apart. The minima and saddles are r²SCAN+rVV10's.", "the path's start": "Si56 0.49 2.24 14.93; N86 -0.01 2.84 16.53; H87 -0.95 3.22 16.53; H88 0.59 3.61 16.83; Sn89 -0.31 2.74 19.23; C90 0.64 2.18 22.06; N91 -0.36 2.89 21.29; C92 -1.60 3.02 22.01; H93 0.93 2.76 22.95; H94 1.55 2.02 21.46; H95 0.29 1.19 22.41; H96 -2.37 3.50 21.39; H97 -1.47 3.65 22.91; H98 -2.01 2.05 22.35; C99 -1.81 5.34 19.16; N100 -1.80 4.00 18.60; C101 -3.14 3.44 18.48; H102 -0.80 5.75 19.19; H103 -2.22 5.39 20.19; H104 -2.42 6.00 18.53; H105 -3.10 2.44 18.03; H106 -3.68 3.36 19.44; H107 -3.75 4.08 17.82; C108 0.14 -0.12 18.32; N109 -0.89 0.80 18.79; C110 -1.64 0.21 19.89; H111 -0.32 -1.06 18.00; H112 0.65 0.31 17.46; H113 0.90 -0.37 19.08; H114 -2.11 -0.73 19.54; H115 -2.44 0.88 20.21; H116 -1.03 -0.04 20.77; C117 2.05 4.48 19.92; N118 1.57 3.57 18.88; C119 2.62 2.62 18.50; H120 1.26 5.15 20.25; H121 2.87 5.08 19.50; H122 2.45 3.97 20.81; H123 2.28 1.98 17.68; H124 2.95 1.98 19.33; H125 3.50 3.17 18.15", "the saddle": "Si56 0.50 2.25 15.03; N86 0.18 2.89 16.64; H87 -0.85 3.54 17.08; H88 0.91 3.59 16.78; Sn89 -0.05 2.57 19.00; C90 0.40 2.23 21.94; N91 -0.44 2.95 21.00; C92 -1.70 3.31 21.60; H93 0.70 2.87 22.78; H94 1.32 1.88 21.46; H95 -0.11 1.35 22.37; H96 -2.32 3.87 20.89; H97 -1.54 3.96 22.47; H98 -2.28 2.44 21.95; C99 -1.36 5.29 18.58; N100 -1.52 3.90 18.15; C101 -2.90 3.42 18.15; H102 -0.33 5.61 18.38; H103 -1.55 5.42 19.65; H104 -2.03 5.94 18.02; H105 -2.95 2.43 17.69; H106 -3.34 3.36 19.15; H107 -3.53 4.09 17.55; C108 0.23 -0.32 18.16; N109 -0.69 0.63 18.76; C110 -1.36 0.04 19.91; H111 -0.31 -1.23 17.86; H112 0.68 0.10 17.26; H113 1.05 -0.63 18.83; H114 -1.98 -0.80 19.58; H115 -2.01 0.77 20.39; H116 -0.66 -0.35 20.67; C117 2.31 4.18 20.10; N118 1.86 3.39 18.97; C119 2.93 2.52 18.49; H120 1.48 4.75 20.53; H121 3.09 4.89 19.76; H122 2.75 3.58 20.91; H123 2.60 1.96 17.61; H124 3.27 1.79 19.25; H125 3.80 3.11 18.20", "the path's end": "Si56 0.50 2.26 15.05; N86 0.20 2.97 16.60; H87 -1.51 4.25 17.16; H88 0.79 3.80 16.62; Sn89 -0.10 2.76 18.72; C90 0.37 2.42 21.62; N91 -0.53 3.13 20.74; C92 -1.77 3.39 21.43; H93 0.71 3.06 22.45; H94 1.27 2.09 21.09; H95 -0.09 1.52 22.07; H96 -2.49 3.92 20.82; H97 -1.58 4.01 22.32; H98 -2.27 2.47 21.80; C99 -1.71 5.54 18.74; N100 -1.79 4.19 18.14; C101 -3.13 3.57 18.16; H102 -0.76 5.99 18.46; H103 -1.77 5.48 19.82; H104 -2.53 6.17 18.36; H105 -3.12 2.67 17.55; H106 -3.41 3.30 19.18; H107 -3.87 4.27 17.75; C108 0.20 -0.18 18.06; N109 -0.73 0.78 18.62; C110 -1.40 0.22 19.78; H111 -0.33 -1.10 17.78; H112 0.67 0.22 17.16; H113 1.01 -0.47 18.76; H114 -2.00 -0.64 19.47; H115 -2.08 0.95 20.23; H116 -0.71 -0.13 20.56; C117 2.20 4.43 20.00; N118 1.81 3.60 18.88; C119 2.91 2.73 18.47; H120 1.33 4.98 20.39; H121 2.96 5.16 19.68; H122 2.63 3.87 20.84; H123 2.63 2.15 17.59; H124 3.22 2.03 19.26; H125 3.79 3.33 18.21"}, "run_times": ["search for the step's paths with the learned potential PET-MAD and D3(BJ) (125 atoms): 5,151 s on 16 vCPUs (AMD EPYC).", "first guesses at the step's saddles with the learned potential PET-MAD and D3(BJ) (125 atoms): 470 s on 16 vCPUs (Intel Xeon).", "searches for saddles and their ends with a learned potential, and not DFT, 3 runs (125 atoms): 32 to 152 s each on one shared H100.", "relaxations with a learned potential, and not DFT, 2 runs (115 to 125 atoms): 32 to 43 s each on one shared H100.", "checks of the proposed structures with the learned potential PET-MAD and D3(BJ), 2 runs (125 atoms): 63 to 275 s each on 8 vCPUs (AMD EPYC).", "search for the lowest product with the learned potential PET-MAD and D3(BJ) (125 atoms): 777 s on 16 vCPUs (AMD EPYC).", "single points of a molecule or a capped cluster in HSE06-D3(BJ), ωB97M-V, r²SCAN+rVV10, in a triple-zeta basis, in PySCF, 2 runs (7 to 10 atoms): 28 to 36 s each on 8 vCPUs (AMD EPYC, Intel Xeon).", "single points of a molecule or a capped cluster in HSE06-D3(BJ), ωB97M-V, r²SCAN+rVV10, in a triple-zeta basis, in PySCF, 5 runs (34 to 44 atoms): 294 to 541 s each on 16 vCPUs (AMD EPYC, Intel Xeon)."]}